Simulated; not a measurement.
{"formula": "LaSc2Zn3", "space_group": "P4/mmm", "property": "plasma frequency and Fermi velocity", "method": {"name": "r²SCAN", "program": "The DFT code and BoltzTraP2 26.3.1", "known_error": "In our tests on 28 metals, its plasma frequencies missed the measured ones by 13% in the median and were mostly too high, most of all in the magnets Fe and FeSn, at 1.7 and 2.6 times the measured."}, "notes": ["BoltzTraP2 interpolated the bands from 1020 irreducible k-points. The sums over the Fermi surface are at 300 K, without spin–orbit coupling. The plasma frequency is Drude's, unscreened. All electrons are taken to have one mean free path λ, which isn't calculated. Correlations that make electrons heavier are left out.", "These are the figures of the magnetic order that is given, and can change much with that order."], "caution": "The crystal's structure or ground state is in some doubt; see the notes after the results.", "values": {"plasma_frequency_eV": 3.39, "rms_fermi_velocity_1e5_m_per_s": 3.36, "resistivity_times_mean_free_path_1e-16_ohm_m2": 15.8, "lowest_plasma_frequency_eV": 2.34, "highest_plasma_frequency_eV": 3.8, "resistivity_times_mean_free_path_along_best_axis_1e-16_ohm_m2": 12.8, "resistivity_times_mean_free_path_along_worst_axis_1e-16_ohm_m2": 30.2, "spin_polarisation_of_current_percent": -19}, "structure": {"cell": {"a": 3.434, "c": 10.601}, "sites": [["La", "1a", 0, 0, 0], ["Sc", "2g", 0, 0, 0.3471], ["Zn", "1d", 0.5, 0.5, 0.5], ["Zn", "2h", 0.5, 0.5, 0.2056]], "relaxed_in": "r²SCAN", "starting_structure": "a calculated one from the Alexandria database"}, "ground_state": {"method": "r²SCAN", "program": "dft", "energy_above_hull_meV_per_atom": 29, "magnetic_order": "ferromagnetic", "kind_of_order_is_decided_in_this_method": false}, "notes_on_the_results": {"notes": ["The plasma frequency is 3.80 eV in the ab plane and 2.34 along c, with a root mean square of 3.39.", "The resistivity times λ is 12.8 × 10⁻¹⁶ Ω m² in the ab plane and 30.2 along c, with a harmonic mean of 15.8.", "The mean plasma frequency is 2.16 eV for the majority spin and 2.61 eV for the minority spin, which add in squares. In these sums the two spins have 0.43 and 0.38 states per eV and atom, with root-mean-square velocities of 2.93 and 3.80 × 10⁵ m/s. With one relaxation time, the current's spin polarisation is 19%, in favour of the minority spin.", "The remaining notes are on the crystal's structure and ground state.", "The magnetic order is undecided, since the lowest states are too close to rank with confidence. DFT often gives a metal weak moments that the real one lacks, so this one's may not be real."]}, "run_times": {"this_property": ["r²SCAN single point with band energies, 7 runs (6 atoms, 726 k-points, spin-polarised): from 12 s (bands at 72 k-points) to 21 s (bands at 320 k-points) on 16 vCPUs (AMD EPYC), summing to 2.0 min.", "BoltzTraP2, band interpolation and Boltzmann transport, 4 runs (6 atoms): from 8 s (12 bands, 72 irreducible k-points) to 18 s (13 bands, 1,020 irreducible k-points) on 4 vCPUs, summing to 44 s.", "Together these used 34 vCPU-minutes."]}}